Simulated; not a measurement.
{"formula": "Ga2O3", "space_group": "Pbcn", "property": "Seebeck coefficient against doping and temperature", "of": {"carriers": "electrons"}, "method": {"name": "Boltzmann equation at a constant relaxation time, on r²SCAN's bands with spin–orbit coupling", "program": "The DFT code and BoltzTraP2 26.3.1"}, "notes": ["BoltzTraP2 interpolated the bands from 256 k-points that symmetry leaves distinct, and misses further points near the edges by about 4 meV.", "Each mass is that of one parabolic band with as many electrons and the same conductivity or Seebeck coefficient.", "The values without an axis are for grains of all orientations side by side.", "While one sign of carrier conducts, the coefficient depends on how the relaxation time changes with energy, and not on its length. The second set of values has scattering in proportion to the density of states, which in doped crystals missed measurements by more, nearly always falling short, and sometimes had the wrong sign.", "The highest power factor is sought among the dopings of 10¹⁷ to 10²¹ per cm³ that give the coefficient the carriers' own sign, and leave the Fermi level within 0.5 eV of the gap.", "Doping only moves the Fermi level in the static crystal's bands, which is crude at 10²¹ per cm³. Phonon drag and polarons are left out, and whether the crystal can be so doped or so heated isn't calculated.", "The remaining notes are on the crystal's structure and ground state.", "The gap in r²SCAN is typically 20 to 30% too narrow, by our tests."], "caution": "Some of these results are doubtful; see the notes after them.", "structure": {"cell": {"a": 7.351, "b": 4.996, "c": 5.11}, "sites": [["Ga", "8d", 0.1138, 0.2473, 0.0286], ["O", "4c", 0, 0.9525, 0.25], ["O", "8d", 0.1538, 0.3925, 0.3971]], "relaxed_in": "r²SCAN", "starting_structure": "a calculated one from the Materials Cloud three-dimensional crystals database, as copied in the data set Massive Atomic Diversity"}, "values": {"net_doping_per_cm3": [1e+18, 1e+19, 1e+20, 1e+21], "seebeck_coefficient_microvolt_per_K": {"300 K": [-311, -134, -35, null], "600 K": [-400, -210, -69, null], "900 K": [-454, -260, -99, null]}, "seebeck_coefficient_with_scattering_by_density_of_states_microvolt_per_K": {"300 K": [-262, -98, -19, null], "600 K": [-351, -165, -39, null], "900 K": [-402, -211, -61, null]}, "seebeck_coefficient_by_axis_microvolt_per_K": {"a": {"300 K": [-311, -134, -35, null], "600 K": [-400, -210, -68, null], "900 K": [-454, -260, -99, null]}, "b": {"300 K": [-311, -133, -35, null], "600 K": [-400, -210, -69, null], "900 K": [-454, -260, -99, null]}, "c": {"300 K": [-311, -134, -35, null], "600 K": [-400, -210, -69, null], "900 K": [-454, -260, -99, null]}}, "conductivity_over_relaxation_time_1e18_per_ohm_m_s": {"300 K": [0.12, 1.1, 10, null], "600 K": [0.11, 1.1, 10, null], "900 K": [0.11, 1.1, 9.8, null]}, "conductivity_over_relaxation_time_by_axis_1e18_per_ohm_m_s": {"a": {"300 K": [0.11, 1.1, 10, null], "600 K": [0.11, 1.1, 9.9, null], "900 K": [0.11, 1.1, 9.7, null]}, "b": {"300 K": [0.12, 1.1, 10, null], "600 K": [0.11, 1.1, 10, null], "900 K": [0.11, 1.1, 9.9, null]}, "c": {"300 K": [0.12, 1.1, 10, null], "600 K": [0.11, 1.1, 10, null], "900 K": [0.11, 1.1, 9.9, null]}}, "fermi_level_above_the_conduction_band_bottom_eV": {"300 K": [-0.02, 0.06, 0.31, null], "600 K": [-0.11, 0.03, 0.3, null], "900 K": [-0.21, -0.02, 0.28, null]}, "conductivity_mass_in_electron_masses": {"300 K": [0.24, 0.25, 0.28, null], "600 K": [0.25, 0.26, 0.28, null], "900 K": [0.26, 0.26, 0.29, null]}, "seebeck_mass_in_electron_masses": {"300 K": [0.24, 0.24, 0.25, null], "600 K": [0.24, 0.24, 0.25, null], "900 K": [0.24, 0.25, 0.26, null]}, "highest_power_factor_over_relaxation_time_1e10_W_per_m_K2_s": {"300 K": 2.0, "600 K": 5.6, "900 K": 10}, "doping_at_that_power_factor_per_cm3": {"300 K": 1e+19, "600 K": 3e+19, "900 K": 5e+19}, "seebeck_coefficient_at_that_power_factor_microvolt_per_K": {"300 K": -131, "600 K": -135, "900 K": -135}, "gap_of_these_bands_eV": 3.25}, "ground_state": {"method": "r²SCAN", "program": "dft", "energy_above_hull_meV_per_atom": 77, "magnetic_order": "none"}, "notes_on_the_results": {"notes": ["The bands have a gap of 3.25 eV, against a gap of 3.25 eV without spin–orbit coupling.", "Within 0.3 eV of their bottom, the conduction bands have minima at Γ (one valley).", "A null Seebeck coefficient at one doping is where the Fermi level would lie over 0.5 eV beyond the gap, which wasn't calculated.", "The remaining notes are on the crystal's structure and ground state.", "The crystal lies 77 meV per atom above another structure of this formula, a measured one (COD 2004987) in space group C2/m."], "on_the_method": {"known_error": "In our only tests with gaps over 1 eV in r²SCAN, on three oxides and TiCoSb, whose gaps reach 2.2 eV, it fell short of all 14 measured coefficients, typically by a third."}}, "run_times": {"this_property": ["r²SCAN+SOC single point with band energies, 3 runs (20 atoms, 75 k-points): from 18 s (bands at 39 k-points) to 60 s (bands at 203 k-points) on 16 vCPUs (AMD EPYC), summing to 98 s.", "BoltzTraP2, band interpolation and Boltzmann transport (20 atoms, 15 bands, 256 irreducible k-points): 8 s on 4 vCPUs (AMD EPYC).", "BoltzTraP2, band interpolation and search for valleys (20 atoms, 15 bands, 256 irreducible k-points): 3 s on 4 vCPUs (AMD EPYC).", "Together these used 27 vCPU-minutes."]}}